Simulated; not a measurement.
{"what": "Modifying a surface, as before an etch: added HF, on bare Si(100), with buckled dimers (p(2×2))", "coverage": "6 HF molecules in the cell, which is 5.1 per nm², or 3/4 for each (1×1) cell of the unreconstructed face", "series": "The coverage changes, through 1, 2, 4, 6 and 8 in the cell.", "method": "Plane-wave PAW DFT in our DFT code, with a smooth cutoff centred on 570 eV, a Γ-centred 3×3 mesh, a dipole correction, and Gaussian smearing of 0.02 eV, extrapolated to zero. Slabs and gases were relaxed in r²SCAN+rVV10. RPBE, rev-vdW-DF2 and HSE06 are single points on the r²SCAN+rVV10 structures and lattice, and of those only rev-vdW-DF2 has dispersion. The cell keeps the untreated lattice, so a modified layer can be strained. Energies have no zero-point, thermal or spin–orbit terms, and none is a barrier. Each slab's energy had a search for lower electronic states, spin-polarised ones included (a lighter one in HSE06). Each gas is the lowest of a few shapes, in each functional's own lowest spin, which needn't be the measured ground state.", "starting_surface": "H₁₆Si₅₆, over 118.2 Å². The slab was cut from the bulk crystal, with 7 atomic layers and an H-capped back. The lowest 2 layers and their H are held. The p(2×2) buckling stands in for the real face's closely related c(4×2).", "search": "Basin hopping with short anneals, on the learned potentials PET-MAD-XS and PET-MAD-S (1.6), which have no spin, tried 9,414 structures, with the added atoms on the surface, in its bonds and beneath it. From the lowest, 200 more were tried on another learned potential. The lowest structures on like materials and with other added elements were also tried here, first on a learned potential. The surface's own atoms could move, but none was added or lost. A structure didn't count if a molecule had come off (but for a hydride that hydrogen bonds hold), if two like added atoms had bonded, if one lay among the held atoms, or if it stood over 6 Å above the starting top. DFT calculated 20 of them and relaxed 17, with PET-MAD-S choosing the optimiser's steps. The lowest in this cell needn't be the real surface's form, nor one that it can reach.", "known_errors": "This kind's check against measurements passed for structures, and missed for energies and levels. In r²SCAN+rVV10, 25 bond lengths of adatoms on metals, Si and Ge were off by a mean 1.3% (0.03 Å), and the commonest site was right in all 30 layers, though for I on Ni(100) the lowest structure was a rebuilt one, and not the measured overlayer. It overbound H, O, Cl and I on metals by a mean 12% of the bond to the free atom (0.41 eV in 14 cases, against a mark of 8%), and by 28% in the four with a halogen. On those 14, rev-vdW-DF2 erred by 12% and RPBE by 5%. They take the lowest calculated coverage, which can be below the measured one. In r²SCAN+rVV10, eight changes of a work function, ionisation energy or electron affinity were off by a mean 38% (0.51 eV, against a mark of 25%), and 11 of 12 measured signs were right. The largest error was 87% (2.6 eV), for O on diamond, where the search found a rebuilt layer that the real surface needn't have. No binding energy was checked on a semiconductor. Against nine measured enthalpies of reactions among main-group gases, the bare electronic energies were off by a mean 2% (0.16 eV) in r²SCAN+rVV10, 8% in RPBE, 5% in rev-vdW-DF2 and 2% in HSE06. Against four of tungsten's fluorides, which also lack spin–orbit coupling, r²SCAN+rVV10 overbound by a mean 7% (0.9 eV). Removal energies haven't been checked against measurements, and aren't etch rates. They can jump by several eV between coverages, with how well the hole heals. Of about 1,600 whose remaining atoms another calculation also reached, a fifth were over 10% lower with the rest in its lowest known form. RPBE's removal energies can be far below the others'. In one test each on Si, TiN and HfO₂, relaxing the slabs in RPBE at its own volume raised them by 1, 5 and 19% (up to 0.65 eV), which closed under a fifth of that difference. A second search, twice as hard and from another seed, ended over 0.05 eV a cell above or below the first in 3 of 78 plain overlayers, and in 33 of 76 rebuilt layers. Those 33 differed by a median 3% of the mean reaction energy (0.04 eV), and four by over 10%. On the same structures and one k-point, VASP differed from our DFT code by a mean 0.7% in both 173 reaction energies (0.01 eV) and 100 removal energies (0.03 eV). Lower structures can still have been missed. A rebuilt layer's shift of levels depends on the structure that its search ended in, which all the methods share. In 76 such layers a second search moved it by a mean 22% (0.24 eV) in r²SCAN+rVV10, and by up to 2 eV, with a change of sign. It moved 78 plain overlayers' shifts by a mean 4%, and seven of those by 0.05 to 0.5 eV.", "lowest_structure_in_r²SCAN+rVV10": "Back bonds broken in the cell: 2. Added atoms that lie beneath a neighbour: 0. Atoms other than H, N, O, S and halogens that lie over 1.2 Å from the starting places that they best match: 2 Si (up to 1.3 Å). Still whole: 0 of the 6 HF.", "reaction_energies_eV (negative is downhill)": [{"reaction": "HF(g) → HF(surface, split or whole)", "mean_from_the_starting_surface": {"r²SCAN+rVV10": -2.7, "RPBE": -2.08, "rev-vdW-DF2": -2.43, "HSE06": -2.46}, "methods_on_its_sign": "they agree", "mean_from_4_to_6_in_the_cell": {"r²SCAN+rVV10": -1.77, "RPBE": -1.03, "rev-vdW-DF2": -1.56, "HSE06": -1.39}}], "taking_off_an_atom": {"about": "The energy to take one atom of the surface into the gas, alone or with ligands from within 5 Å. PET-MAD-S ranked up to 12 unlike atoms that have enough within that reach, mostly with only their own and the nearest others, and DFT relaxed what the easiest of those left behind. That had no further search, so each value is an upper bound on its reaction's energy in this cell. A lone atom was taken from a modified site. Bonds and moves are net changes, since a like atom can drop into the hole. Only these products were tried.", "from_this_surface": [{"leaves_as": "SiF₂(g)", "its_unpaired_electrons_in_r²SCAN+rVV10": 0, "energy_eV": {"r²SCAN+rVV10": 3.29, "RPBE": 1.98, "rev-vdW-DF2": 2.66, "HSE06": 2.91}, "methods_on_the_sign": "they agree", "bonds_cut": {"Si–Si": 2}, "its_ligands": "It had 2 of its 2 ligands already.", "atoms_tried": 10, "largest_move_of_the_rest_Å": 0.77}, {"leaves_as": "SiF₄(g)", "its_unpaired_electrons_in_r²SCAN+rVV10": 0, "energy_eV": {"r²SCAN+rVV10": 2.5, "RPBE": 1.24, "rev-vdW-DF2": 2.18, "HSE06": 2.03}, "methods_on_the_sign": "they agree", "bonds_cut": {"Si–Si": 2, "Si–F": 4}, "net_bonds_gained_by_the_rest": {"Si–Si": 1, "Si–F": 1}, "its_ligands": "It had 2 of its 4 ligands, but by the net change it left 1 of those behind, and took 3 from other atoms.", "atoms_tried": 9, "largest_move_of_the_rest_Å": 1.51}], "from_the_starting_surface": [{"leaves_as": "Si(g)", "its_unpaired_electrons_in_r²SCAN+rVV10": 2, "energy_eV": {"r²SCAN+rVV10": 6.2, "RPBE": 5.56, "rev-vdW-DF2": 5.83, "HSE06": 6.2}, "methods_on_the_sign": "they agree", "bonds_cut": {"Si–Si": 3}, "atoms_tried": 4, "largest_move_of_the_rest_Å": 0.83}]}, "the_modified_layer": {"about": "All in r²SCAN+rVV10, as means over each group. For the surface's own atoms, two numbers are the values before and after the modification. Bonds are judged by distance. A back bond joins two of the starting surface's atoms, other than H and terminal groups, and counts as broken once it's 25% longer or another atom has gone into it. ICOHP (more negative for a stronger covalent bond, and not a bond energy) and the bond order ICOBI come from our DFT code's own, still provisional projection, and compare only between bonds of the same elements. Bader's charges are left out where their basins are in doubt. Löwdin's depend on the projection, and show only trends.", "added_atoms": [{"atoms": "6 F, bonded to 1 Si", "height_over_those_Å": 0.94, "Bader_charge_e": -0.88, "Löwdin_charge_e": -0.47, "F–Si": {"length_Å": 1.596, "ICOHP_eV": -8.31, "ICOBI": 0.67}}, {"atoms": "6 H, bonded to 1 Si", "height_over_those_Å": 1.21, "Bader_charge_e": -0.65, "Löwdin_charge_e": -0.03, "H–Si": {"length_Å": 1.486, "ICOHP_eV": -6.13, "ICOBI": 0.94}}], "lowest_and_highest_added_atom_over_the_starting_top_Å": [0.28, 1.15], "mean_distance_to_the_nearest_like_added_atom_Å": {"F": 2.5, "H": 2.88}, "the_surface's_atoms": [{"atoms": "3 Si, bonded to 2 F of the added atoms", "rise_Å": 0.27, "Bader_charge_e": [-0.13, null], "change_of_Löwdin_charge_e": 1.12, "back_bonds_an_atom": {"before": 3.0, "kept": 2.0, "broken": 1.0}, "kept_back_bonds": {"to": "Si", "length_Å": [2.35, 2.342], "ICOHP_eV": [-5.54, -5.88], "ICOBI": [0.938, 0.879]}}, {"atoms": "4 Si, bonded to 1 H of the added atoms", "rise_Å": 0.09, "Bader_charge_e": [-0.02, 0.76], "change_of_Löwdin_charge_e": 0.12, "back_bonds_an_atom": {"before": 3.0, "kept": 3.0}, "kept_back_bonds": {"to": "Si", "length_Å": [2.352, 2.367], "ICOHP_eV": [-5.59, -5.42], "ICOBI": [1.001, 0.927]}}, {"atoms": "1 Si, bonded to 2 H of the added atoms", "rise_Å": -0.14, "Bader_charge_e": [0.32, 1.44], "change_of_Löwdin_charge_e": 0.41, "back_bonds_an_atom": {"before": 3.0, "kept": 2.0, "broken": 1.0}, "kept_back_bonds": {"to": "Si", "length_Å": [2.385, 2.348], "ICOHP_eV": [-5.22, -5.54], "ICOBI": [0.904, 0.951]}}], "broken_back_bonds_in_the_cell": 2}, "levels_eV": {"about": "The edges are the highest filled and lowest empty levels on the mesh, from the vacuum over the top face. The whole slab's are often states of its untreated back. They are a thin slab's, which may be surface states, and aren't the bulk's ionisation energy or electron affinity.", "edges": {"r²SCAN+rVV10": {"before": {"whole_slab": [-5.34, -4.99]}, "after": {"whole_slab": [-5.79, -4.39]}}, "HSE06": {"before": {"whole_slab": [-5.5, -4.79]}, "after": {"whole_slab": [-6.08, -4.25]}}}, "rise_of_the_vacuum_level_over_the_held_atoms'_potential": {"r²SCAN+rVV10": 0.23, "RPBE": 0.27, "rev-vdW-DF2": 0.3, "HSE06": 0.3}}, "other_structures": {"others_that_r²SCAN+rVV10_relaxed_to_within_0.01_to_0.2_eV_a_cell": 1}, "structure": {"about": "Relaxed in r²SCAN+rVV10, in Cartesian Å, and without its 48 deepest atoms.", "cell": [[10.872, 0.0, 0.0], [0.0, 10.872, 0.0], [0.0, 0.0, 29.0]], "added": ["H 5.61 7.95 12.37", "H 2.92 5.25 12.36", "H 5.25 2.93 12.36", "F 8.59 10.45 12.36", "H 8.01 5.56 12.33", "F 10.38 8.62 12.32", "H 0.42 2.30 12.30", "F 2.12 0.63 12.23", "F 3.88 9.79 11.69", "F 1.16 6.91 11.56", "F 6.89 1.19 11.51", "H 9.73 3.94 11.50"], "others": ["Si 10.72 2.91 11.08", "Si 2.84 10.80 11.00", "Si 7.99 0.14 11.00", "Si 0.12 7.99 11.00", "Si 5.94 7.62 10.96", "Si 4.93 3.25 10.94", "Si 3.23 4.93 10.94", "Si 7.64 5.92 10.94", "Si 9.53 1.39 9.75", "Si 1.41 4.05 9.74", "Si 6.81 9.43 9.73", "Si 4.16 6.71 9.73", "Si 1.36 9.51 9.72", "Si 6.71 4.15 9.71", "Si 4.07 1.44 9.71", "Si 9.44 6.80 9.71", "Si 5.44 10.87 8.42", "Si 2.76 8.12 8.42", "Si 8.12 2.74 8.41", "Si 0.01 5.43 8.41", "Si 10.87 0.01 8.38", "Si 2.66 2.68 8.30", "Si 8.20 8.20 8.29", "Si 5.43 5.44 8.24"]}, "beyond_DFT": {"method": "The RPA is exact exchange and the random-phase approximation's correlation on PBEsol's orbitals, in our DFT code, as single points without spin on the r²SCAN+rVV10 structures, and rSE adds renormalised single excitations. The slabs have one shifted k-point, or 2×2 where that needed a large correction, and 10 Å or more of vacuum, and the response a cutoff of 200 eV, with our DFT code's own corrections for the mesh and that cutoff. A 2×2 mesh moved three such energies by at most 2%, and six with large corrections by 1 to 22% (about 0.02 eV at most). 400 eV moved three on Si(100) by about 1%. These values haven't been checked against measurements.", "k_mesh": "1×1", "reaction": "HF(g) → HF(surface, split or whole)", "mean_from_the_starting_surface_eV": {"RPA": -2.51, "RPA+rSE": -2.75}}, "run_times": ["r²SCAN+rVV10 relaxation of the starting surface in our DFT code, with other functionals' single points (72 atoms): 426 s on 16 vCPUs (AMD EPYC).", "r²SCAN+rVV10 relaxations of a gas in our DFT code, with other functionals' single points, 4 runs (1 to 5 atoms): 69 to 1,851 s each on 8 vCPUs (AMD EPYC).", "r²SCAN+rVV10 relaxations with the treatment undone, in our DFT code (72 atoms): 413 s on 16 vCPUs (AMD EPYC).", "r²SCAN+rVV10 relaxations of the surfaces that products leave behind, in our DFT code, with other functionals' single points, 2 runs (71 to 81 atoms): 1,084 to 1,424 s each on 16 vCPUs (AMD EPYC).", "HSE06 single points in our DFT code, from r²SCAN+rVV10's states, 2 runs (71 to 84 atoms): 52 to 68 s each on one H200.", "basin hopping on the learned potentials PET-MAD-XS and PET-MAD-S (1.6), 2 runs (84 atoms): 1,524 to 2,014 s each on 16 vCPUs (AMD EPYC, Intel Xeon).", "random changes to structures, with no calculation: 7 s on 4 vCPUs (AMD EPYC).", "relaxations with a learned potential, and not DFT, 4 runs (84 atoms): 1 to 18 s each on one shared H100.", "r²SCAN+rVV10 relaxations of a coverage's candidates in our DFT code, with other functionals' single points (84 atoms): 2,553 s on 16 vCPUs (Intel Xeon).", "the RPA on PBEsol's orbitals, in our DFT code, 3 runs (2 to 84 atoms): 10 to 34 s each on one H200."]}